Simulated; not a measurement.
{"formula": "Sc4AlSnN", "space_group": "Cmcm", "property": "relaxed structure and formation energy", "method": {"name": "r²SCAN", "program": "dft", "known_error": "On alloys and other crystals with few anions or none in our tests, it missed measured formation enthalpies by 0.05 eV per atom and volumes by 1.5% on average. Its competing phases and elements may have used any of our builds. Put on one zero, their energies agreed within 0.13 meV per atom in nine of ten, but about one magnetic run in fifty ended in another state."}, "notes": ["A learned potential took the relaxation's first steps, and DFT finished it. No distortion of lower symmetry was looked for, except any that an order of spins or orbitals brings, so the crystal may be unstable against one.", "The values with spin–orbit coupling rest on a further run, with no atom moved. All the others leave it out.", "The hull is built from a list of measured and predicted phases of these elements, in the same method. Most of those were relaxed by a learned potential and then loosely by DFT, which in a few left the potential's cell as it was.", "In our tests the cohesive energies of 22 transition metals missed by 0.4 eV per atom on average, and a compound carries its elements' errors in proportion.", "A label such as Sc1 counts that element's sites, in the structure's order.", "Our list of phases has no other structure of this formula, so none was compared."], "caution": "Some of these results are doubtful; see the notes after them.", "values": {"formation_energy_eV_per_atom": -1.001, "energy_above_hull_meV_per_atom": 88, "cohesive_energy_eV_per_atom": 4.97, "band_gap_eV": 0.0, "states_at_fermi_level_per_eV_per_atom": 0.08, "unenhanced_sommerfeld_coefficient_mJ_per_K2_per_mol_of_atoms": 0.2, "density_g_per_cm3": 4.02, "volume_Å3_per_atom": 20.06, "magnetic_order": "none", "formation_energy_with_spin_orbit_eV_per_atom": -1.001, "band_gap_with_spin_orbit_eV": 0.0, "states_at_fermi_level_with_spin_orbit_per_eV_per_atom": 0.08, "dimensions_of_bonding": 3, "is_polar": false, "nearest_neighbours_Å": {"Sc–N": 2.17, "Sc–Al": 3.0, "Sc–Sn": 3.0}, "neighbours": {"Sc1": "1 N at 2.33 Å, 3 Al (1 at 3.04 and 2 at 3.08 Å), 2 Sn at 3.08 Å and 4 Sc at 3.19 Å", "Sc2": "1 N at 2.31 Å, 3 Sn (1 at 3.00 and 2 at 3.07 Å), 2 Al at 3.08 Å and 4 Sc at 3.16 Å", "Sc3": "2 N at 2.17 Å (180° apart), 2 Al at 3.00 Å, 2 Sn at 3.05 Å and 8 Sc (4 at 3.07, 2 at 3.16 and 2 at 3.19 Å)", "Al": "9 Sc (4 at 3.00, 1 at 3.04 and 4 at 3.08 Å)", "Sn": "9 Sc at 3.00 to 3.08 Å", "N": "6 Sc (4 at 2.17, 1 at 2.31 and 1 at 2.33 Å) [NSc₆ octahedron]"}, "lowest_mixture_of_other_formulas": [{"formula": "Sc3AlN", "space_group": "Pm-3m", "share_of_atoms": 0.397, "formation_energy_eV_per_atom": -1.197, "structure_is_by_analogy": true}, {"formula": "Sc5Sn3", "space_group": "P6_3/mcm", "share_of_atoms": 0.381, "formation_energy_eV_per_atom": -0.753, "structure_is_from": "the Materials Project"}, {"formula": "ScN", "space_group": "Fm-3m", "share_of_atoms": 0.127, "formation_energy_eV_per_atom": -2.18, "structure_is_from": "the Materials Project"}, {"formula": "ScAl2", "space_group": "Fd-3m", "share_of_atoms": 0.095, "formation_energy_eV_per_atom": -0.53, "structure_is_from": "the Materials Project"}], "energy_above_that_mixture_meV_per_atom": 88}, "structure": {"cell": {"a": 6.139, "b": 14.897, "c": 6.14}, "sites": [["Sc", "4c", 0, 0.093, 0.25], ["Sc", "4c", 0, 0.4044, 0.25], ["Sc", "8d", 0.25, 0.25, 0], ["Al", "4c", 0, 0.8892, 0.25], ["Sn", "4c", 0, 0.6057, 0.25], ["N", "4c", 0, 0.2496, 0.25]], "relaxed_in": "r²SCAN", "before_relaxation": {"source": "a calculated one from the Alexandria database", "space_group": "Cmcm", "cell": {"a": 6.162, "b": 14.917, "c": 6.163}, "sites": [["Sc", "4c", 0, 0.0927, 0.25], ["Sc", "4c", 0, 0.4041, 0.25], ["Sc", "8d", 0.25, 0.25, 0], ["Al", "4c", 0, 0.889, 0.25], ["Sn", "4c", 0, 0.6052, 0.25], ["N", "4c", 0, 0.2494, 0.25]]}}, "notes_on_the_results": {"notes": ["The states at the Fermi level are averaged over about 0.1 eV. Its bands overlap so little that this average may be what gives it most of them, so they and the Sommerfeld coefficient are only rough.", "The formation energy is relative to hcp Sc (ferromagnetic in r²SCAN, unlike the real metal; the moments lower that metal by about 40 meV per Sc atom), fcc Al, grey Sn and N₂ molecules.", "No lower state came from starting with parallel spins.", "It has no gap, as the valence and conduction bands overlap, by at least 0.15 eV.", "With spin–orbit coupling it has no gap, as the valence and conduction bands overlap by at least 0.15 eV. Without it there is none, as they overlap by at least 0.15 eV. The two overlaps come from different k-points, so a change in them needn't all be the coupling's.", "Its bands, in r²SCAN, touch or overlap only slightly, and that functional can close a real gap."]}, "run_times": {"relaxation_and_ground_state": ["The learned potential PET-MAD, first guess at the structure, which DFT may not use (14 atoms): 13 s on 4 vCPUs (AMD EPYC).", "r²SCAN single point, 4 runs (14 atoms): from 26 s (36 k-points, spin-polarised) to 40 s (120 k-points, spin-polarised, light settings) on 4 vCPUs (Intel Xeon), summing to 2.1 min.", "r²SCAN single point (14 atoms, 320 k-points): 12 s on 16 vCPUs (Intel Xeon).", "r²SCAN relaxation (14 atoms, 144 k-points, 6 steps): 18 s on 16 vCPUs (Intel Xeon).", "r²SCAN single point with band energies, 3 runs (14 atoms, 160 k-points): from 9 s (bands at 166 k-points) to 26 s (bands at 484 k-points) on 16 vCPUs, summing to 48 s.", "r²SCAN single point with band energies (14 atoms, 160 k-points, bands at 17 k-points): 27 s on 4 vCPUs (Intel Xeon).", "r²SCAN single point with density of states (14 atoms, 72 k-points, 576-point k-mesh for the density of states): 8 s on 16 vCPUs (AMD EPYC).", "r²SCAN+SOC single point with density of states (14 atoms, 72 k-points, 576-point k-mesh for the density of states): 1.7 min on 16 vCPUs (AMD EPYC).", "r²SCAN+SOC single point with band energies (14 atoms, 72 k-points, bands at 14 k-points): 24 s on 16 vCPUs (Intel Xeon).", "Together these used 68 vCPU-minutes."]}}